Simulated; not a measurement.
{"material": "amorphous Al₅₇Si₄₃ oxynitride with 12% N", "family": "silicate, aluminate and oxynitride glasses", "design": {"Al": 57, "Mg": 0, "Sr": 0, "La": 0, "Y": 0, "Sc": 0, "Ta": 0, "Ti": 0, "nitrogen": 12}, "nominal_atomic_percent": {"Al": 21.77, "Si": 16.43, "O": 54.39, "N": 7.42}, "method": "A learned potential (a NEP fitted to r²SCAN) cooled 16 melts of about 401 atoms from 3666 K at 7 K/ps in LAMMPS. Anions were kept from pairing in the melts, and any percentage of N in the name is of the anions. The densities and neighbours are the potential's, at 300 K, over the 16 that stayed amorphous. The mean coordination counts the anions around a cation, which lie within 2.4 Å of Al and 2.1 Å of Si, or 0.1 Å more for nitrogen. The neighbours are counted in the same way. The rest are means over small cells, which the potential quenched faster. r²SCAN in the DFT code relaxed the atoms without spin, in a cell whose volume the potential had set, and HSE06 was run on the result. A gap lies between a cell's highest filled and lowest empty levels at Γ, so tail and defect states count. The formation energy is from the elements' crystals and O₂ and N₂ molecules, with no correction. The quench is many orders of magnitude faster than any real melt's, and the glass has no hydrogen or pores, so a deposited film may be denser or lighter. This composition may crystallise, unmix or lose nitrogen when it is really melted.", "check_against_measurements": {"summary": "This method's density was compared with 56 measurements on bulk silicate, aluminate and oxynitride glasses, of which 23 were new after the potential's last refit. It was 4% low on average and 11% low at worst, in the only glass with Ta, and a change between two glasses was off by 3.7% (root mean square). Only one glass had Ti, and every one with nitrogen also had Mg, Sr, Sc, Y or La. The number density is the same quantity over the known mean mass, so it has the same errors. No deposited film was compared, and nor was any gap, formation energy or coordination number.", "properties": {"density": {"bar": "met", "least_change_taken_as_resolved": "8%"}, "number density": {"bar": "met", "least_change_taken_as_resolved": "8%"}}}, "density_g_per_cm3": {"mean": 2.692, "standard_error": 0.014}, "atoms_per_nm3": {"mean": 80.151, "standard_error": 0.417}, "mean_coordination": {"mean": 4.187, "standard_error": 0.011}, "formation_energy_ev_per_atom": {"mean": -2.753, "standard_error": 0.003}, "r2scan_gap_ev": {"mean": 3.626, "standard_error": 0.084}, "hse06_gap_ev": {"mean": 4.564, "standard_error": 0.091}, "each_glass_density_g_per_cm3": [2.759, 2.732, 2.76, 2.798, 2.711, 2.579, 2.692, 2.663, 2.72, 2.684, 2.631, 2.658, 2.711, 2.634, 2.652, 2.692], "neighbours": {"Al": {"O": {"number": 3.847, "distance_angstrom": 1.823}, "N": {"number": 0.476, "distance_angstrom": 1.891}}, "Si": {"O": {"number": 3.199, "distance_angstrom": 1.641}, "N": {"number": 0.807, "distance_angstrom": 1.716}}}, "small_cells": {"asked": 6, "relaxed": 6, "with_hse06": 6, "whose_relaxation_ended_early": 0, "with_crystalline_order": 0}, "run_times": ["a learned potential's quench at 7 K/ps in LAMMPS, 4 melts to a run, 4 runs (401 to 403 atoms): 4,603 to 5,220 s each on 4 vCPUs (AMD EPYC).", "a learned potential's quench of 6 small cells in LAMMPS (81 atoms): 275 s on 4 vCPUs (AMD EPYC).", "r²SCAN relaxation, 6 runs (76 to 84 atoms): 13 to 25 s each on 16 vCPUs (AMD EPYC).", "r²SCAN single point, 6 runs (76 to 84 atoms): 5 to 8 s each on 16 vCPUs (AMD EPYC).", "HSE06 single point, 6 runs (76 to 84 atoms): 10 to 19 s each on 16 vCPUs (AMD EPYC, Intel Xeon)."]}